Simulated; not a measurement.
{"formula": "Ba3Gd(BO3)3", "space_group": "R-3", "property": "electric field gradients and quadrupole couplings", "method": {"name": "r²SCAN", "program": "dft", "known_error": "In our tests on 74 crystals, none a known magnet or with a U, 83 quadrupole couplings lay typically 10% from the measured ones, but small ones can be far off, and in four salts with nearly degenerate d orbitals Fe's Mössbauer splittings were mostly 1.6 to 3 times too large."}, "notes": ["The gradients are for atoms at rest. Vzz is the tensor's principal value of largest size. A coupling is the size of eQVzz/h, for the isotope's tabulated quadrupole moment Q (Stone, IAEA, INDC(NDS)-0833, 2021). A site's number counts its element's sites in the structure's order.", "Spin–orbit coupling is left out, which can move the gradients at and beside Gd. In our tests it moved some heavy elements' by next to nothing, and Bi's in Bi₂Se₃ by over half.", "The gradient at Gd1 and Gd2 is less sure than the known error says: in our tests on three metals, Gd's was 0.4 to 1.6 times the measured one.", "The gradients are those of the magnetic state, whose order, uneven filling of the orbitals or slight distortion can give a site a gradient or an asymmetry that the structure's symmetry forbids. Where it makes a site's atoms differ, the largest is given. An NQR line leaves out the hyperfine field of that order, which would split it.", "The remaining notes are on the crystal's structure and ground state.", "The gap in r²SCAN is typically 20 to 30% too narrow, by our tests.", "r²SCAN can choose the wrong magnetic order, or give one to a crystal that really has none."], "caution": "The crystal's structure or ground state is in some doubt; see the notes after the results.", "structure": {"cell": {"a": 12.946, "c": 9.634}, "sites": [["Ba", "18f", 0.0403, 0.4679, 0.3092], ["Gd", "3a", 0, 0, 0], ["Gd", "3b", 0, 0, 0.5], ["B", "18f", 0.0576, 0.1956, 0.2361], ["O", "18f", 0.0067, 0.2591, 0.1875], ["O", "18f", 0.0409, 0.8815, 0.1475], ["O", "18f", 0.0532, 0.1694, 0.3766]], "relaxed_in": "r²SCAN", "starting_structure": "a guess, made by putting other elements into another crystal's structure, and relaxing or resizing it with learned potentials"}, "values": {"sites": {"Ba": {"Vzz_1e21_V_per_m2": -6.93, "asymmetry": 0.76, "isotope": "137Ba", "quadrupole_coupling_size_MHz": 39.5, "highest_NQR_line_MHz": 21.6}, "Gd1": {"Vzz_1e21_V_per_m2": -8.22, "asymmetry": 0.0, "isotope": "155Gd", "quadrupole_coupling_size_MHz": 252, "highest_NQR_line_MHz": 126}, "Gd2": {"Vzz_1e21_V_per_m2": 8.6, "asymmetry": 0.0, "isotope": "155Gd", "quadrupole_coupling_size_MHz": 264, "highest_NQR_line_MHz": 132}, "B": {"Vzz_1e21_V_per_m2": 2.64, "asymmetry": 0.16, "Vzz_axis": "at 90° to its shortest bond (to O)", "isotope": "11B", "quadrupole_coupling_size_MHz": 2.59, "highest_NQR_line_MHz": 1.3}, "O1": {"Vzz_1e21_V_per_m2": -6.31, "asymmetry": 0.39, "isotope": "17O", "quadrupole_coupling_size_MHz": 3.91, "highest_NQR_line_MHz": 1.14}, "O2": {"Vzz_1e21_V_per_m2": -5.99, "asymmetry": 0.74, "isotope": "17O", "quadrupole_coupling_size_MHz": 3.71, "highest_NQR_line_MHz": 1.02}, "O3": {"Vzz_1e21_V_per_m2": -5.66, "asymmetry": 0.71, "isotope": "17O", "quadrupole_coupling_size_MHz": 3.5, "highest_NQR_line_MHz": 0.973}}}, "ground_state": {"method": "r²SCAN", "program": "dft", "energy_above_hull_meV_per_atom": 0, "magnetic_order": "ferromagnetic", "kind_of_order_is_decided_in_this_method": false}, "notes_on_the_results": {"notes": ["By Löwdin's projections, B's p orbital along the axis of Vzz holds 0.56 electrons, and the two across it 0.65 each on average. These counts move charge from anions to cations, so they compare only between sites with like neighbours, and to about 0.03 electron. In our tests an imbalance of under 0.2 electron followed the gradient poorly.", "The remaining notes are on the crystal's structure and ground state.", "The magnetic order is undecided, since the lowest states are too close to rank with confidence."]}, "run_times": {"this_property": ["r²SCAN single point with electric field gradients (32 atoms, 128 k-points, spin-polarised): 97 s on 16 vCPUs (Intel Xeon).", "r²SCAN single point (32 atoms, 128 k-points, spin-polarised): 2.0 min on 16 vCPUs (Intel Xeon).", "Together these used 59 vCPU-minutes."]}}